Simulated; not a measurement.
{"formula": "Mg8Au2Ga", "space_group": "Immm", "property": "optical response and colour of a metal", "method": {"name": "r²SCAN", "program": "dft", "known_error": "In our tests on 21 metals, its reflectance near 633 nm missed the measured one by 4 percentage points in the median, but by 19 to 28 in copper, TiN and AuAl₂, and in an earlier test by 38 in VN."}, "notes": ["The spectrum is that of independent particles, without local fields or spin–orbit coupling. The free electrons' damping isn't calculated, but taken as 0.1 eV. The transitions between bands are smeared by 0.1 eV, and their lifetimes, which would smooth peaks and dips, are left out.", "A reflectance is a flat surface's at normal incidence, and the colour is that of its mirror reflection in daylight. They and ε are means over polarisations. The film is free-standing and has that mean ε, and the sunlight is AM1.5G. The sphere is far smaller than the wavelength, and a value for a range is a mean over photon energy.", "The lowest plasmon is taken as the first energy at which ε₁ rises through zero with an ε₂ under 2, or under 5 if that zero is sharp. The strongest peak of energy loss can lie far higher. Over 8 eV ε₁ often grazes zero, so the plasmon can be many eV wide, and another zero could have counted. Its energy hasn't been tested against measurement."], "structure": {"cell": {"a": 4.549, "b": 6.93, "c": 13.675}, "sites": [["Mg", "4g", 0, 0.2897, 0], ["Mg", "4i", 0, 0, 0.1622], ["Mg", "8l", 0, 0.2271, 0.3417], ["Au", "4j", 0.5, 0, 0.3193], ["Ga", "2b", 0, 0.5, 0.5]], "relaxed_in": "r²SCAN", "starting_structure": "a calculated one from the Alexandria database"}, "values": {"unscreened_plasma_energy_of_free_electrons_eV": 5.67, "least_unscreened_plasma_energy_over_polarisations_eV": 5.34, "polarisation_of_plasmon_and_onset": "along a", "lowest_plasmon_eV": 11.43, "interband_onset_eV": null, "reflectance_percent": {"450 nm": 73, "550 nm": 72, "633 nm": 68, "650 nm": 67}, "permittivity_at_633_nm": {"ε1": -12, "ε2": 30}, "interband_ε2": {"0.5 eV": 87, "0.75 eV": 48, "1 eV": 27, "1.25 eV": 20, "1.5 eV": 25, "2 eV": 30, "3 eV": 10, "5 eV": 2.0}, "plasmonic_quality_−ε1/ε2_at_633_nm": 0.39, "colour_CIELAB": {"L*": 88, "a*": -2, "b*": -2, "C*": 2}, "sunlight_absorbed_by_an_opaque_piece_percent": 28, "daylight_through_a_10_nm_film_percent": 15, "width_of_hyperbolic_range_eV": 0.0, "absorption_of_a_small_sphere_in_water_um2_per_um3": {"400 to 700 nm": 10, "700 to 1350 nm": 4.5}, "mean_interband_ε2_from_800_to_2500_nm": 36}, "ground_state": {"method": "r²SCAN", "program": "dft", "energy_above_hull_meV_per_atom": 32, "magnetic_order": "none"}, "notes_on_the_results": {"notes": ["The free electrons' plasma energy is 5.67 eV (6.1 along a, 5.5 along b and 5.3 along c). The plasmon is given for light polarised along a, where the crystal conducts best. That polarisation's ε₁ first rises through zero at 1.52 eV, but with an ε₂ of 27 that is too damped to count as a plasmon. The lowest zero that is sharp, or has little loss, is the plasmon at 11.43 eV.", "Up to 8 eV, the mean ε₂ of the transitions between bands has a local peak of 34 at 1.8 eV. For light polarised along a, the ε₂ of the transitions between bands is already over 1 at 0.3 eV, the lowest energy that is looked at, so no onset is given. A clear window, in which it stays under 1 just above the plasmon, is looked for only where the plasmon lies under 5 eV.", "At 633 nm, depending on the polarisation, it reflects 72% along a, 66% along b and 65% along c, a contrast of 7 points.", "The absorption of a small sphere of it in water has no strong, clear peak between 0.5 and 5 eV, but rises to 241 μm² per μm³ by 5 eV. The sphere's plasmon needs ε₁ near −3.5 and a small ε₂.", "From 1.53 eV to 1.71 eV, ε₁ is negative for one polarisation and positive for another. But to count as hyperbolic it has to be larger in size than ε₂ in both, and no such range is 0.05 eV wide. Within that stretch it comes nearest at 1.63 eV, where ε is 3.0 + 33i along a, −5.9 + 30i along b and −3.2 + 31i along c."]}, "run_times": {"this_property": ["r²SCAN single point with independent-particle optics (11 atoms, 320 k-points, 160-point k-mesh for the optics, 130 bands, k·p interpolation between the k-points): 1.8 min on 4 vCPUs (AMD EPYC)."]}}